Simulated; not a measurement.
{"formula": "NaSr3NbO6", "space_group": "R-3c", "property": "surface energy and band edges", "of": {"face": "(0 1 -1 2)", "termination": "half a plane of NaSr, with O at 0.70 Å beneath it as cut"}, "method": {"name": "r²SCAN on a slab, with HSE06 for the band edges that are marked so", "program": "dft", "known_error": "In our tests on ten faces, ionisation energies were on average 0.4 eV off in HSE06 and 0.8 in r²SCAN, and up to 1.1 and 1.7 too low (MgO), and seven faces' affinities 0.3 and 0.4 eV off on average, and up to 0.9 and 1.2; the surface energy is untested."}, "notes": ["The cut leaves half of one plane on each side, and a face that ends in a whole plane can have very different values.", "The cut breaks 17.9 Sr–O (2.53 to 2.89 Å) and 9.0 Na–O (2.39 Å) bonds per nm², for the two new faces together.", "The slab is bare and stoichiometric. A learned potential (PET-OMat) chose its cut and starting positions, from which r²SCAN relaxed it, with its middle held. A reconstruction may have been missed.", "The remaining notes are on the crystal's structure and ground state.", "In a wide-gap oxide of Ti, V, Nb, Ta, Mo or W, the gap in r²SCAN is typically 0 to 15% below the measured edge of absorption, by our tests."], "values": {"surface_energy_J_per_m2": 1.09, "ionisation_energy_eV": 3.22, "electron_affinity_eV": -0.68, "ionisation_energy_hse06_eV": 3.88, "electron_affinity_hse06_eV": -1.08, "tensile_surface_stress_averaged_over_directions_N_per_m": 0.3, "outer_atoms_move_out_from_slab_middle_A": {"Na": 0.02, "Sr": -0.32}}, "structure": {"cell": {"a": 9.781, "c": 11.579}, "sites": [["Na", "6a", 0, 0, 0.25], ["Sr", "18e", 0.3522, 0, 0.25], ["Nb", "6b", 0, 0, 0], ["O", "36f", 0.0256, 0.1792, 0.4004]], "relaxed_in": "r²SCAN", "starting_structure": "a calculated one from the Materials Project", "slab": {"atoms": 110, "thickness_A": 23.9, "surface_cell": {"a": 6.84, "b": 9.78, "gamma": 90.0}}}, "ground_state": {"method": "r²SCAN", "program": "dft", "energy_above_hull_meV_per_atom": 0, "magnetic_order": "none"}, "notes_on_the_results": {"notes": ["The slab's lowest empty level lies 1.3 eV below the crystal's conduction band. It isn't counted as a state of the face, since it is bound by under 0.7 eV, if at all, and so probably spreads into the vacuum."]}, "run_times": {"this_property": ["The learned potential PET-OMat, first guess at the structure, which DFT may not use (22 atoms): 11 s on 4 vCPUs (AMD EPYC).", "The learned potential PET-OMat, screening and relaxations of candidate slabs, 3 runs (at most 128 atoms): from 84 s (1 face) to 6.7 min (12 faces) on 16 vCPUs, summing to 10 min.", "r²SCAN relaxation in a fixed cell (66 atoms, 6 k-points, cell with vacuum, 5 steps): 2.2 min on 4 vCPUs (Intel Xeon Platinum 8175M).", "r²SCAN relaxation in a fixed cell, 5 runs (cell with vacuum): from 59 s (88 atoms, 4 k-points, 14 steps) to 2.2 min (132 atoms, 4 k-points, 7 steps) on 16 vCPUs, summing to 7.7 min.", "r²SCAN single point, 4 runs: from 12 s (22 atoms, 36 k-points) to 5.2 min (66 atoms, 9 k-points, cell with vacuum) on 4 vCPUs, summing to 6.2 min.", "r²SCAN single point, 11 runs: from 11 s (44 atoms, 36 k-points) to 8.6 min (66 atoms, 64 k-points, cell with vacuum) on 16 vCPUs, summing to 19 min.", "r²SCAN single point with band energies, 3 runs (9 k-points, cell with vacuum): from 2.2 min (110 atoms, bands at 17 k-points) to 5.6 min (132 atoms, bands at 12 k-points) on 16 vCPUs (Intel Xeon), summing to 11 min.", "r²SCAN single point with band energies (22 atoms, 3×3×3 k-mesh, bands at 1 k-point): 15 s on 4 vCPUs (Intel Xeon).", "HSE06 single point with band energies (22 atoms, 3×3×3 k-mesh, bands at 2 k-points): 61 s on 16 vCPUs (Intel Xeon).", "HSE06 single point, 2 runs (66 atoms, 4 k-points, cell with vacuum): 65 s to 2.1 min each on 16 vCPUs.", "Together these used 15 vCPU-hours.", "These runs were for 4 cuts of its faces together."]}}